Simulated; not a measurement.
{"formula": "Cs2Hg6S7", "space_group": "P4_2nm", "property": "the gap and the moments in a hybrid functional", "method": {"name": "a hybrid functional, starting from the crystal as relaxed in r²SCAN+rVV10", "program": "dft", "settings": {"hybrid": "r2SCAN0"}, "run_in": "r²SCAN0", "as_run": ["The DFT code calculated the crystal as relaxed in r²SCAN+rVV10, with no atom moved, in r²SCAN0, which has 25% exact exchange at every range, with the rest of exchange and correlation from r²SCAN."], "in_general": "Bands and any moments are made self-consistent in the hybrid from the ground state's magnetic order, with atoms held and without spin–orbit coupling. The less a crystal screens, the more exact exchange it needs. In our tests against 125 nonmagnetic solids' measured gaps, HSE06 was mostly nearer where PBE0 gave under 5 eV, which averaged 0.5 too wide. PBE0 was nearer above. Beyond 6.5 eV both fell short. The DFT code gives the levels and the moments, and our own scripts find the band edges among them."}, "notes": ["The DFT code calculated the crystal as relaxed in r²SCAN+rVV10, with no atom moved, in r²SCAN0, which has 25% exact exchange at every range, with the rest of exchange and correlation from r²SCAN."], "structure": {"cell": {"a": 14.006, "c": 4.173}, "sites": [["Cs", "4c", 0.1694, 0.1694, 0], ["Hg", "4c", 0.4014, 0.4014, 0.1083], ["Hg", "8d", 0.0749, 0.652, 0.0085], ["S", "2a", 0, 0, 0.284], ["S", "4c", 0.3163, 0.3163, 0.5061], ["S", "8d", 0.0205, 0.3062, 0.5077]], "relaxed_in": "r²SCAN+rVV10", "starting_structure": "a measured one from the Crystallography Open Database"}, "values": {"band_gap_by_r²SCAN0_in_eV": 2.35}, "notes_on_the_results": {"notes": ["Band gap (r²SCAN0): 2.35 eV, direct, at Γ. r²SCAN+rVV10's own gap is 0.97 eV, and direct."]}, "run_times": {"this_calculation": ["r²SCAN0 single point (30 atoms, 12 k-points): 49 s on 32 vCPUs (Intel Xeon).", "r²SCAN0 single point with band energies (30 atoms, 12 k-points, bands at 1 k-point): 89 s on 32 vCPUs (AMD EPYC).", "Together these used 74 vCPU-minutes."]}}